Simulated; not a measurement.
{"formula": "MgNiZn11", "space_group": "C2/m", "property": "optical response and colour of a metal", "method": {"name": "r²SCAN", "program": "dft", "known_error": "In our tests on 21 metals, its reflectance near 633 nm missed the measured one by 4 percentage points in the median, but by 19 to 28 in copper, TiN and AuAl₂, and in an earlier test by 38 in VN."}, "notes": ["The spectrum is that of independent particles, without local fields or spin–orbit coupling. The free electrons' damping isn't calculated, but taken as 0.1 eV. The transitions between bands are smeared by 0.1 eV, and their lifetimes, which would smooth peaks and dips, are left out.", "A reflectance is a flat surface's at normal incidence, and the colour is that of its mirror reflection in daylight. They and ε are means over polarisations. The film is free-standing and has that mean ε, and the sunlight is AM1.5G. The sphere is far smaller than the wavelength, and a value for a range is a mean over photon energy. The dip is the lowest clear local minimum from 390 to 750 nm, and its place is only rough.", "The lowest plasmon is taken as the first energy at which ε₁ rises through zero with an ε₂ under 2, or under 5 if that zero is sharp. The strongest peak of energy loss can lie far higher. Over 8 eV ε₁ often grazes zero, so the plasmon can be many eV wide, and another zero could have counted. Its energy hasn't been tested against measurement."], "values": {"unscreened_plasma_energy_of_free_electrons_eV": 6.08, "least_unscreened_plasma_energy_over_polarisations_eV": 5.6, "polarisation_of_plasmon_and_onset": "in the direction in which the crystal conducts best", "lowest_plasmon_eV": 12.26, "interband_onset_eV": null, "reflectance_percent": {"450 nm": 72, "550 nm": 68, "633 nm": 71, "650 nm": 72}, "permittivity_at_633_nm": {"ε1": -17, "ε2": 26}, "dip_in_reflectance": {"wavelength_nm": 560, "reflectance_percent": 68}, "interband_ε2": {"0.5 eV": 124, "0.75 eV": 92, "1 eV": 57, "1.25 eV": 41, "1.5 eV": 36, "2 eV": 25, "3 eV": 15, "5 eV": 3.5}, "plasmonic_quality_−ε1/ε2_at_633_nm": 0.65, "colour_CIELAB": {"L*": 87, "a*": 2, "b*": -2, "C*": 3}, "sunlight_absorbed_by_an_opaque_piece_percent": 24, "daylight_through_a_10_nm_film_percent": 15, "width_of_hyperbolic_range_eV": 0.0, "absorption_of_a_small_sphere_in_water_um2_per_um3": {"400 to 700 nm": 9.2, "700 to 1350 nm": 2.6}, "mean_interband_ε2_from_800_to_2500_nm": 66}, "structure": {"cell": {"a": 5.025, "b": 12.363, "c": 6.536, "beta": 112.16}, "sites": [["Mg", "2a", 0, 0, 0], ["Ni", "2c", 0, 0, 0.5], ["Zn", "2d", 0, 0.5, 0.5], ["Zn", "4e", 0.25, 0.25, 0], ["Zn", "8j", 0.118, 0.3929, 0.2184], ["Zn", "8j", 0.162, 0.1706, 0.3557]], "relaxed_in": "r²SCAN", "starting_structure": "a calculated one from the Alexandria database"}, "ground_state": {"method": "r²SCAN", "program": "dft", "energy_above_hull_meV_per_atom": 50, "magnetic_order": "none"}, "notes_on_the_results": {"notes": ["The free electrons' plasma energy is 6.08 eV (6.3 at 13° from a, 6.3 along b and 5.6 at 35° from c). The plasmon is given for light polarised in the direction in which the crystal conducts best. With the transitions between bands, the lowest plasmon lies at 12.26 eV, where that polarisation's ε₁ rises through zero and ε₂, with the free electrons' part, is 0.79.", "For light polarised in the direction in which the crystal conducts best, the ε₂ of the transitions between bands is already over 1 at 0.3 eV, the lowest energy that is looked at, so no onset is given. A clear window, in which it stays under 1 just above the plasmon, is looked for only where the plasmon lies under 5 eV.", "The absorption of a small sphere of it in water has no strong, clear peak between 0.5 and 5 eV, but rises to 87 μm² per μm³ by 5 eV. The sphere's plasmon needs ε₁ near −3.5 and a small ε₂."]}, "run_times": {"this_property": ["r²SCAN single point with independent-particle optics (13 atoms, 375 k-points, 147 bands, k·p interpolation between the k-points): 93 s on 16 vCPUs (Intel Xeon)."]}}